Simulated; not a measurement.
{"film": "Mo", "face": "Mo(111)", "precursor": "MoO2(acac)2", "co_reactants": ["H2"], "abbreviations": {"Hacac": "acetylacetone (enol), C5H8O2", "acac": "acetylacetonate, C5H7O2"}, "about": "A calculated cycle of thermal atomic layer deposition (ALD), in growth on one face of the film itself, so it says nothing of nucleation on another material. Its values are calculated, and use a measurement only where they say so. The precursor and the process may never have been tried, and volatility wasn't calculated. * marks an adsorbed species, (g) a gas and (s) a solid. Formulas show which atoms are joined, and no multiple bonds.", "caveat": "In rev-vdW-DF2's tests of this slab with Cl, CO and an adatom, a finer k-mesh than the energies' moved an energy of adsorption by up to 0.03 eV (1.5%), a wider cell (where the site was the same) by 0.010 eV (0.6%), and more held layers by 0.06 eV (3.7%), where the percentages are of those energies' mean size.", "series": ["Thermal ALD on Mo(111) with H2, in which the metal's precursor changes", "Thermal ALD on Mo(111) from MoO2(acac)2, in which the co-reactant changes", "Thermal ALD from MoO2(acac)2 and H2, in which the film or its face changes"], "conditions": "MoO2(acac)2 at 10 Pa for 2 s, then H2 at 100 Pa for 10 s, each followed by 5 s in vacuum.", "method": {"slab": "The slab was cut from the crystal at rev-vdW-DF2's lattice (a = 3.149 Å), and is 9.7 Å thick, with its lowest 50% of atoms held. In rev-vdW-DF2 its surface energy is 8% above that of the lowest face that was tried, (110).", "dft": "Plane-wave PAW DFT in our DFT code. Each adsorbed fragment and each step was calculated alone on a slab about 11 to 14 Å wide. Learned potentials proposed poses and paths, and rev-vdW-DF2 gave the structures and the adsorbates' harmonic vibrations. r²SCAN+rVV10, optB88-vdW and RPBE are single points on those. optB88-vdW is close kin to rev-vdW-DF2, so their agreement shows little. RPBE has no dispersion, and can leave a molecule unbound on those structures, which acts as a false barrier to its landing, so its kinetics means little for bulky precursors.", "network": "The steps were listed by rule: the loss of each ligand, the scissions of small fragments, chosen transfers of H and of ligands, and the ways to volatile products. A step outside that list may be faster. A metal complex or silane that any of our cycles doses is taken only in the pose in which it lands, even where a step makes it on the face. Some have a form that is lower by 0.2 to about 2 eV, so such a step can be far too slow. A larger ligand breaks down only by the one or two routes that a rough search with the learned potential PET-MAD found easiest, and takes H in one order. That choice matters: for one Ru precursor, adding other cycles' carbon fragments cut the growth 7 to 600 times, and the precursor's own deposition thousands of times.", "rates": "Harmonic transition-state theory, on the adsorbates' own modes less a saddle's lowest, with those under 50 cm⁻¹ raised to that, and ideal gases with their full entropy. There's no tunnelling, and equivalent paths count once. Diffusion and a molecule's landing in its adsorbed state are assumed to have no barrier. An atom joins or leaves a solid, with no barrier, as a bare adatom. On a flat face a lone one usually lies well above the solid, so the last ligand may leave more easily at a real step or island. A metal atom can also do so with one of the face's O, as at a kink, and in a further run with one halogen. Either can give etching, which may or may not be real. Where DFT's layers of a compound film's own elements, or of Al or Zn, gather into islands, atoms also pass straight between those and the solids, which can speed etching as well as growth, though a step's values are a lone adatom's. Other atoms first have to leave theirs.", "simulation": "Our own mean-field rate equations, with 15 sites a nm² and nothing fitted to measurements, ran from the clean face for up to 100 cycles. Residues can go on building up for thousands, so even a growth that isn't marked as still changing may later fall, or stop. By-products never return, one with a metal, Si or B but no C or H leaves no faster than its vapour pressure in that functional allows (where it isn't also a reactant, and the calculated solids and 100 Pa of O2 can make it up; RPBE's is often many powers of ten above the others', and can give false etching), and the face keeps its structure. In a cycle, residues stay on top and block the face, and a solid that their chemical potentials favour is only noted. The precursor was also run by itself, on the steps that all its cycles on this face share, and once more with its metal's carbides, nitrides, oxides and phosphides free to grow and one atomic layer of the film within reach. Any carbon of its own can also become graphite, with no barrier, in a third such run, and in no other. In those three its own O, and its N except on a nitride, are crowded as its other fragments are. No other solid has a surface of its own, so the model can miss the growth of an oxide that ends a real window. The cycles ended sooner only where they repeated exactly, or were very slow to integrate. Any others are marked as still changing if their deposit varied by over 5% plus 0.005 atoms a nm² in the last 30, unless they swing. A swing's mean can depend on the time steps. Bare foreign adatoms that are under 1e-20 a site name no solid, unless the face also holds islands of them, or bare carbon chains.", "crowding": "A fragment's binding weakens as in DFT's layers of it, or of one with the same two or more atoms other than H, and steeply beyond the densest, which a small cell can make too sharp for a large ligand. Any other, and NH3, is raised by the layer's spreading pressure times its van der Waals footprint, and if it's volatile by at most its binding. Any attraction in DFT's layers is left out, unless single atoms gather into islands. A gas with a calculated vapour pressure counts as volatile above 1e-4 Pa, a sharp switch that can itself start or stop the growth. Only this cycle's own layers lend their curves, so another cycle on this face may crowd the same fragment differently. A molecule that may lie on top of the layer takes almost no room, so one that evaporates slowly can pile up past a layer. A metal complex's saddle is raised as its reactants are, and any other by the mean of its two sides. There are no hydrogen bonds between unlike species, so NH3 and H2O are hindered too much. In 5678 of our rev-vdW-DF2 calculations of a fragment or a saddle in a layer of another, made after this rule was chosen, the mean rise was 0.52 eV, and 0.80 eV by this rule, whose mean error was 0.50 eV (77% of the rises' mean size). 40% of those layers were of O, CO, Cl or F, and 75% on pure metals. A full layer can jam, since a step's products need their whole size in it, which can give a false lack of growth. Growth can be very sensitive to those sizes: making one residue 7% smaller cut one cycle's a hundredfold, and giving fragments that differ only in H their own sizes, in place of one, moved some onsets by over 200 K, in several functionals alike. The model also assumes that H crowds only H, that bare metal atoms crowd only each other, that a co-reactant's own O, N, halogen, Si, B, Al or Zn species crowd only each other (but for O beside a halide or oxide precursor), and that all the rest crowd each other. In DFT's layers those groups do crowd each other. The assumption stands in for a real layer's defects and for reactions on top of it, so the groups' amounts can add up to more than a real face holds. One further run has a single group. Where a layer was calculated in two cells, and its lone fragment binds more strongly in the wider one than in the narrower, that gain is left out, as is any smaller repulsion. MoO and MoOH take MoO2's curve, scaled by their footprints."}, "checks_against_measurements": ["This model missed our pass mark against published processes (70% of each outcome right, and temperatures within 50 K, better than guessing their median and 75% in order). So did an earlier version, whose cases guided its changes. It ran at its own doses, on flat faces, and is fitted to no case, but wasn't built blind to any. Growth counted, self-limited or not, at any temperature that the paper tried, unless one foreign solid stayed favoured. The figures are rev-vdW-DF2's. Its new cases are too few for a pass. Of 6 processes that grew the metal, it grew it in 3, but all of those are just old cases with one more dose. In 6 that grew an oxide or a nitride, it grew no metal, but nothing else either. For 7 precursors, its temperatures of decomposition were a mean 219 K from the published ones (42% of the absolute temperature; +162 K with its sign), or 120 K (23%; +40 K) if their carbon can become graphite, against 85 K for guessing their median. Many of the published ones are only upper bounds, and one is disputed. On the old cases, which are no test of the changes, it grew the metal in 19 of the 24 that did (RPBE in 4, and rev-vdW-DF2 in 2 if every adsorbate crowds every other), and wrongly in 3 of the 11 that didn't. It was off by 78 K (16%; +58 K) in 18 lowest reported temperatures of growth, against 47 K for guessing, and by 267 K (50%; +255 K) in 8 of decomposition, or 126 K (24%; +37 K) with graphite, against 86 K. Temperatures outside 50 to 650 °C count as those ends, and without graphite 9 of the 15 precursors didn't decompose below 650 °C. Most of the processes that grew the metal burn the ligands of Ru, Rh or Ir, and none confirms the model's growth from a chloride, or of a silicide or an aluminide.", "The model also missed our pass mark on published processes for Co, Cu, Ni, Pt, W and four nitrides, with no silicide or aluminide among them. They were listed beforehand, but the model was then changed after runs on closely related cycles, and a few weren't calculated. In rev-vdW-DF2 it grew the metal in 13 of 15 that did (7 if every adsorbate crowds every other, and 4 in RPBE), though two of those were only a Cu precursor's own decomposition. The count stayed at 13 until more of nitrogen's steps were added, which made it 14, but that came after these results had been seen, so the gain is no test. It grew the metal in just 2 of 12 more that had been set aside as poorer tests. It grew a conducting nitride in 2 of 10 that did, and only from 450 °C. Of 28 that gave an oxide, another nitride or nothing, it wrongly grew the conductor in 11 (4 with that crowding), and nothing in 14. With O₂ or O₃ as the only co-reactant, all 12 processes of Co, Cu, Ni and W really gave oxides, but it gave the metal in 7. It was off by a mean 122 K (23% of the absolute temperature; +89 K with its sign) in 11 lowest reported temperatures of growth, most of all on the nitrides, against 79 K for guessing their median. In 11 temperatures of decomposition, many only bounds and none on Cu or Ni, it was off by 264 K (51%; +264 K), or 135 K (26%; +84 K) with graphite, against 66 K. Those figures count as 650 °C the 2 that didn't grow below that, and the 7 that didn't decompose (1 with graphite).", "Against the tabulated enthalpies of 26 whole reactions of 12 precursors (halides, carbonyls and RuO₄), for each molecule of precursor, the mean absolute error was 1.57 eV (47% of the mean size) in rev-vdW-DF2, 1.59 (47%) in r²SCAN+rVV10, 1.94 (57%) in optB88-vdW and 1.76 (52%) in RPBE. Every one was too far uphill in every method, so the methods' spread doesn't show this error. VASP repeated three of them in all but RPBE, and was a further 0.05 to 0.36 eV uphill (2% to 13% of the error). In rev-vdW-DF2, 93 differences between them of over 0.3 eV (5.1 on average) were 15% off, and 95% had the right sign. So rev-vdW-DF2 missed our pass mark (0.5 eV and 15%). For 3 that burn two precursors' ligands, the mean absolute error was 5.53 eV (8.9% of the mean size) in rev-vdW-DF2, 4.46 (7.1%) in r²SCAN+rVV10, 5.67 (9.1%) in optB88-vdW and 4.88 (7.8%) in RPBE. So rev-vdW-DF2 missed our pass mark (the same).", "Against 15 barriers of small molecules on Ru, Rh, Ir and NiAl, derived from measurements (three are those of functionals that match molecular beams, one of them RPBE), the mean absolute error was 0.41 eV (46% of the mean size) in rev-vdW-DF2, 0.50 (55%) in r²SCAN+rVV10, 0.35 (39%) in optB88-vdW and 0.16 (18%) in RPBE. On average rev-vdW-DF2 put the 7 from the gas 0.56 eV (77%) too low, the 5 splittings on the surface 0.29 eV (31%) too low and the 3 recombinations 0.28 eV (22%) too high. In rev-vdW-DF2, 29 differences between them of over 0.2 eV (0.87 on average) were 58% off, and 86% had the right sign. So rev-vdW-DF2 missed our pass mark (0.2 eV and 25%, with differences under 50% off and 85% right in sign). RPBE met it. Trends between faces are barely tested. No measured case had a halogen, a precursor or a large ligand, or was on Mo or a silicide.", "Against 9 binding energies of H, O and small molecules on Ru, Rh and Ir, derived from measurements, the mean absolute error was 0.33 eV (29% of the mean size) in rev-vdW-DF2, 0.49 (43%) in r²SCAN+rVV10, 0.33 (29%) in optB88-vdW and 0.29 (25%) in RPBE. In rev-vdW-DF2, all of them were too strong. RPBE's error is mostly that of NH₃ and two alkanes, which it binds too weakly or not at all. In rev-vdW-DF2, 7 differences between them of over 0.2 eV (0.61 on average) were 25% off, and 100% had the right sign. So rev-vdW-DF2 missed our pass mark (0.2 eV and 25%, with differences under 50% off and 85% right in sign). Trends between faces are barely tested. No measured case had a halogen, a precursor or a large ligand, or was on Mo or a compound."], "this_network": {"fragments": 84, "steps": {"with a saddle": 153, "with no saddle on their lowest proposed path": 3, "with an estimated top": 5, "dropped, since a fragment of theirs falls apart by itself": 1, "left out for want of a value": 1}, "layers": 13, "left_out": ["Mo(acac)2* + O* → Mo(CH3C(O)CHC(CH2)O)(acac)* + OH*"]}, "how_steps_are_given": "Each functional's list is the reaction energy and the barrier (electronic, in eV), and log10 of the rate constant per second at 200, 300 and 400 °C. All are for the bare face, and count from reactants that lie apart, so crowding changes them. A rate is the constant times each reactant's coverage, and a landing's is for one site at its dose's pressure. The bonds and the prefactor are rev-vdW-DF2's, and the prefactor goes with the electronic barrier at 300 °C. The lists of fastest steps rank only scissions, chosen transfers and desorption, and not additions or most other reverse steps, which may be faster.", "cycle": {"simulation": "rev-vdW-DF2's at 400 °C", "outcome": "no growth of Mo, with solid MoC favoured", "route": "A closed route for one unit of film, which doesn't run at any useful rate. It's pieced together from the commonest steps in any of that simulation's cycles, with a preference for taking up a co-reactant and for ordinary by-products.", "net": {"reaction": "MoO2(acac)2(g) + H2(g) → Mo(s) + 6 CO(g) + 4 CH4(g)", "electronic energy, and free energy at 200, 300 and 400 °C with each gas at 1 bar, in eV": {"rev-vdW-DF2": [6.24, -0.14, -1.36, -2.56], "r²SCAN+rVV10": [6.65, 0.27, -0.95, -2.15], "optB88-vdW": [6.16, -0.22, -1.44, -2.64], "RPBE": [4.05, -2.33, -3.55, -4.75]}, "agreement": "The functionals agree on the sign at 300 °C, where they differ by up to 2.60 eV, or 142% of its mean size.", "by_other_methods": {"about": "Enthalpy at 298 K, partly from measurement. The gases and the solid's free atoms are in each method, in Gaussians, with rev-vdW-DF2's vibrations. The atoms condense by their elements' measured enthalpies of sublimation (CRC Handbook, 2000), and a compound forms from its elements in rev-vdW-DF2. It has no spin–orbit coupling, whose lowering of a heavy atom would put deposition further downhill. No rate or simulation uses it. Against the tabulated enthalpies of 12 reductions of gaseous halides and oxides by H₂, the mean absolute error was 0.46 eV (20% of the mean size) in ωB97M-V, 0.55 (23%) in ωB97M(2) and 0.35 (15%) in CCSD(T). So ωB97M-V missed our pass mark (0.5 eV and 15%). On the 26 reactions by which the slabs' methods were checked, the mean absolute error was 0.72 eV (21% of the mean size) in ωB97M-V, 0.85 (25%) in ωB97M(2) and 0.32 (9.4%) in CCSD(T). On the 3 that burn ligands, the mean absolute error was 1.68 eV (2.7% of the mean size) in ωB97M-V, 1.68 (2.7%) in ωB97M(2) and 0.32 (2.1%) in CCSD(T) (on the 1 that gave a value). No scored case had Rh or Ir.", "enthalpy_at_25_°C_eV": {"CCSD(T)": 2.41, "ωB97M-V": 2.23, "ωB97M(2)": 2.99}}}, "doses": [{"dose": "MoO2(acac)2", "sum": "MoO2(acac)2(g) → Mo(s) + 6 CO(g) + 7 H2(g) + 2 C2*", "steps": [{"step": "MoO2(acac)2(g) → MoO2(acac)2*", "rev-vdW-DF2": [-6.98, 0.0, 3.7, 3.6, 3.6], "r²SCAN+rVV10": [-7.83, 0.0, 3.7, 3.6, 3.6], "optB88-vdW": [-6.87, 0.0, 3.7, 3.6, 3.6], "RPBE": [-3.45, 0.0, 3.7, 3.6, 3.6]}, {"step": "MoO2(acac)2* → MoO2(acac)* + acac*", "note": "Its lowest proposed path had no saddle. Any further barrier is the height of a pose on that path over the lowest one.", "rev-vdW-DF2": [-1.28, 0.2, 10.1, 10.6, 11.0], "r²SCAN+rVV10": [-1.36, 0.17, 10.3, 10.8, 11.1], "optB88-vdW": [-1.16, 0.17, 10.4, 10.9, 11.2], "RPBE": [-0.98, 0.15, 10.6, 11.0, 11.3], "log10_prefactor": 12.3}, {"step": "MoO2(acac)* → MoO2* + acac*", "note": "Its lowest proposed path only rose, with no saddle, so the barrier is a lower bound for that path.", "rev-vdW-DF2": [-0.58, 0.55, 7.5, 8.5, 9.2], "r²SCAN+rVV10": [-0.59, 0.65, 6.5, 7.6, 8.5], "optB88-vdW": [-0.58, 0.5, 8.1, 9.0, 9.6], "RPBE": [-0.68, 0.45, 8.6, 9.4, 10.0], "log10_prefactor": 13.4}, {"step": "acac* → CH3C(O)CHC(CH2)O* + H*", "times": "2", "rev-vdW-DF2": [-0.37, 0.37, 10.1, 10.5, 10.8], "r²SCAN+rVV10": [-0.5, 0.35, 10.2, 10.6, 10.9], "optB88-vdW": [-0.38, 0.43, 9.4, 10.0, 10.3], "RPBE": [-0.26, 0.55, 8.1, 8.9, 9.4], "bonds_at_the_saddle": "C–H 1.55 Å", "log10_prefactor": 13.7}, {"step": "CH3C(O)CHC(CH2)O* → CH2C(O)CHC(CH2)O* + H*", "times": "2", "rev-vdW-DF2": [-0.37, 0.24, 11.1, 11.3, 11.5], "r²SCAN+rVV10": [-0.45, 0.22, 11.2, 11.4, 11.6], "optB88-vdW": [-0.3, 0.31, 10.3, 10.7, 10.9], "RPBE": [-0.35, 0.35, 9.9, 10.4, 10.7], "bonds_at_the_saddle": "C–H 1.51 Å", "log10_prefactor": 13.4}, {"step": "CH2C(O)CHC(CH2)O* → CH2C(O)CHC(CH)O* + H*", "times": "2", "rev-vdW-DF2": [0.02, 0.93, 4.6, 6.1, 7.1], "r²SCAN+rVV10": [0.0, 1.04, 3.5, 5.1, 6.3], "optB88-vdW": [0.04, 1.01, 3.8, 5.4, 6.5], "RPBE": [0.04, 0.99, 3.9, 5.5, 6.7], "bonds_at_the_saddle": "C–H 1.63 Å", "log10_prefactor": 14.3}, {"step": "CH2C(O)CHC(CH)O* → CH2C(O)CHC(C)O* + H*", "times": "2", "rev-vdW-DF2": [-0.79, 0.28, 11.2, 11.5, 11.7], "r²SCAN+rVV10": [-0.91, 0.26, 11.4, 11.6, 11.8], "optB88-vdW": [-0.64, 0.46, 9.3, 9.9, 10.3], "RPBE": [-0.56, 0.54, 8.3, 9.1, 9.7], "bonds_at_the_saddle": "C–H 1.49 Å", "log10_prefactor": 13.9}, {"step": "CH2C(O)CHC(C)O* → CHC(O)CHC(C)O* + H*", "times": "2", "rev-vdW-DF2": [0.12, 1.17, 2.6, 4.5, 5.9], "r²SCAN+rVV10": [0.09, 1.28, 1.4, 3.5, 5.0], "optB88-vdW": [0.12, 1.17, 2.6, 4.5, 5.9], "RPBE": [0.16, 1.23, 2.0, 4.0, 5.4], "bonds_at_the_saddle": "C–H 1.85 Å", "log10_prefactor": 14.8}, {"step": "CHC(O)CHC(C)O* → CC(O)CHC(C)O* + H*", "times": "2", "rev-vdW-DF2": [0.1, 0.91, 5.3, 6.7, 7.7], "r²SCAN+rVV10": [0.07, 0.96, 4.8, 6.3, 7.4], "optB88-vdW": [0.19, 1.04, 3.9, 5.6, 6.8], "RPBE": [0.29, 1.05, 3.7, 5.4, 6.6], "bonds_at_the_saddle": "C–H 1.41 Å", "log10_prefactor": 14.7}, {"step": "CC(O)CHC(C)O* → CC(O)CHCO* + C*", "times": "2", "rev-vdW-DF2": [-0.14, 0.93, 4.2, 5.8, 7.0], "r²SCAN+rVV10": [-0.16, 0.97, 3.8, 5.5, 6.7], "optB88-vdW": [-0.19, 1.03, 3.1, 5.0, 6.3], "RPBE": [-0.33, 0.82, 5.4, 6.8, 7.8], "bonds_at_the_saddle": "C–C 2.05 Å", "log10_prefactor": 14.0}, {"step": "CC(O)CHCO* → CHC(C)O* + CO*", "times": "2", "rev-vdW-DF2": [-0.12, 0.75, 5.5, 6.8, 7.8], "r²SCAN+rVV10": [-0.16, 0.75, 5.5, 6.8, 7.8], "optB88-vdW": [-0.04, 0.83, 4.7, 6.2, 7.2], "RPBE": [-0.1, 0.8, 5.0, 6.4, 7.4], "bonds_at_the_saddle": "C–C 1.81 Å", "log10_prefactor": 13.5}, {"step": "CHC(C)O* → CC(C)O* + H*", "times": "2", "rev-vdW-DF2": [0.38, 1.23, 1.1, 3.2, 4.6], "r²SCAN+rVV10": [0.3, 1.25, 0.8, 3.0, 4.5], "optB88-vdW": [0.39, 1.27, 0.6, 2.8, 4.3], "RPBE": [0.46, 1.36, -0.3, 2.0, 3.7], "bonds_at_the_saddle": "C–H 1.60 Å", "log10_prefactor": 13.9}, {"step": "MoO2* → MoO* + O*", "rev-vdW-DF2": [0.47, 1.13, 1.3, 3.4, 4.8], "r²SCAN+rVV10": [0.54, 1.25, 0.0, 2.3, 3.9], "optB88-vdW": [0.49, 1.12, 1.4, 3.5, 4.9], "RPBE": [0.42, 0.93, 3.4, 5.1, 6.3], "bonds_at_the_saddle": "Mo–O 2.90 Å", "log10_prefactor": 13.3}, {"step": "MoO* → Mo(s) + O*, as at a kink, with no saddle by assumption", "reaction_energy_eV": {"rev-vdW-DF2": -0.01, "r²SCAN+rVV10": -0.02, "optB88-vdW": 0.01, "RPBE": 0.3}}, {"step": "2 H* → H2*", "times": "7", "rev-vdW-DF2": [0.9, 1.0, 2.9, 4.7, 6.0], "r²SCAN+rVV10": [1.05, 1.12, 1.6, 3.7, 5.1], "optB88-vdW": [0.91, 1.03, 2.6, 4.5, 5.8], "RPBE": [0.9, 1.0, 2.9, 4.7, 6.0], "bonds_at_the_saddle": "H–H 1.21 Å", "log10_prefactor": 13.5}, {"step": "H2* → H2(g)", "times": "7", "rev-vdW-DF2": [0.22, 0.22, 12.4, 12.7, 12.9], "r²SCAN+rVV10": [0.3, 0.3, 11.6, 12.0, 12.3], "optB88-vdW": [0.19, 0.19, 12.8, 13.0, 13.1], "RPBE": [0.03, 0.03, 13.0, 13.1, 13.1], "log10_prefactor": 14.7}, {"step": "CC(C)O* + O* → CC(O)CO*", "times": "2", "rev-vdW-DF2": [0.86, 1.67, -5.0, -1.9, 0.3], "r²SCAN+rVV10": [0.88, 1.79, -6.3, -2.9, -0.6], "optB88-vdW": [0.85, 1.66, -4.8, -1.8, 0.4], "RPBE": [0.7, 1.54, -3.6, -0.8, 1.3], "bonds_at_the_saddle": "C–O 1.91 Å", "log10_prefactor": 12.8}, {"step": "CC(O)CO* → CCO* + CO*", "times": "2", "rev-vdW-DF2": [-0.69, 0.6, 7.4, 8.5, 9.3], "r²SCAN+rVV10": [-0.59, 0.63, 7.2, 8.3, 9.1], "optB88-vdW": [-0.62, 0.63, 7.1, 8.2, 9.0], "RPBE": [-0.91, 0.51, 8.4, 9.3, 9.9], "bonds_at_the_saddle": "C–C 1.88 Å", "log10_prefactor": 13.8}, {"step": "CCO* → C2* + O*", "times": "2", "rev-vdW-DF2": [-1.1, 0.66, 6.5, 7.6, 8.5], "r²SCAN+rVV10": [-1.18, 0.64, 6.6, 7.8, 8.6], "optB88-vdW": [-1.12, 0.63, 6.7, 7.9, 8.7], "RPBE": [-0.87, 0.75, 5.5, 6.8, 7.8], "bonds_at_the_saddle": "C–O 1.70 Å", "log10_prefactor": 13.4}, {"step": "C* + O* → CO*", "times": "2", "rev-vdW-DF2": [0.9, 1.55, -2.9, -0.1, 1.9], "r²SCAN+rVV10": [0.99, 1.65, -4.0, -1.0, 1.2], "optB88-vdW": [0.9, 1.55, -3.0, -0.1, 1.9], "RPBE": [0.62, 1.44, -1.8, 0.8, 2.7], "bonds_at_the_saddle": "C–O 1.76 Å", "log10_prefactor": 13.5}, {"step": "CO* → CO(g)", "times": "6", "rev-vdW-DF2": [2.03, 2.03, -5.0, -1.3, 1.3], "r²SCAN+rVV10": [2.18, 2.18, -6.6, -2.6, 0.1], "optB88-vdW": [1.92, 1.92, -3.8, -0.3, 2.1], "RPBE": [1.42, 1.42, 1.5, 4.0, 5.8], "log10_prefactor": 16.6}]}, {"dose": "H2", "sum": "8 H2(g) + 2 C2* → 4 CH4(g)", "steps": [{"step": "H2(g) → H2*", "times": "8", "rev-vdW-DF2": [-0.22, 0.0, 5.8, 5.7, 5.7], "r²SCAN+rVV10": [-0.3, 0.0, 5.8, 5.7, 5.7], "optB88-vdW": [-0.19, 0.0, 5.8, 5.7, 5.6], "RPBE": [-0.03, 0.0, 4.2, 4.3, 4.4]}, {"step": "H2* → 2 H*", "times": "8", "rev-vdW-DF2": [-0.9, 0.1, 12.6, 12.6, 12.7], "r²SCAN+rVV10": [-1.05, 0.07, 12.9, 12.9, 12.9], "optB88-vdW": [-0.91, 0.12, 12.4, 12.5, 12.5], "RPBE": [-0.9, 0.1, 12.6, 12.6, 12.7], "bonds_at_the_saddle": "H–H 1.21 Å", "log10_prefactor": 13.5}, {"step": "C2* + H* → CHC*", "times": "2", "rev-vdW-DF2": [0.3, 0.75, 5.0, 6.4, 7.3], "r²SCAN+rVV10": [0.37, 0.81, 4.3, 5.8, 6.9], "optB88-vdW": [0.32, 0.8, 4.4, 5.9, 7.0], "RPBE": [0.32, 0.77, 4.7, 6.1, 7.1], "bonds_at_the_saddle": "C–H 1.50 Å", "log10_prefactor": 12.9}, {"step": "CHC* → CH* + C*", "times": "2", "rev-vdW-DF2": [0.45, 1.37, -1.1, 1.5, 3.2], "r²SCAN+rVV10": [0.49, 1.44, -1.8, 0.9, 2.7], "optB88-vdW": [0.41, 1.25, 0.3, 2.6, 4.2], "RPBE": [0.44, 1.21, 0.7, 2.9, 4.5], "bonds_at_the_saddle": "C–C 3.34 Å", "log10_prefactor": 13.5}, {"step": "C* + H* → CH*", "times": "2", "rev-vdW-DF2": [-0.03, 0.75, 5.6, 7.0, 7.9], "r²SCAN+rVV10": [0.04, 0.82, 4.9, 6.4, 7.4], "optB88-vdW": [-0.02, 0.82, 4.9, 6.4, 7.4], "RPBE": [0.0, 0.77, 5.4, 6.8, 7.8], "bonds_at_the_saddle": "C–H 1.49 Å", "log10_prefactor": 13.6}, {"step": "CH* + H* → CH2*", "times": "4", "rev-vdW-DF2": [0.5, 0.77, 4.8, 6.3, 7.2], "r²SCAN+rVV10": [0.56, 0.82, 4.3, 5.8, 6.9], "optB88-vdW": [0.43, 0.84, 4.1, 5.6, 6.7], "RPBE": [0.35, 0.78, 4.7, 6.1, 7.1], "bonds_at_the_saddle": "C–H 1.43 Å", "log10_prefactor": 13.0}, {"step": "CH2* + H* → CH3*", "times": "4", "rev-vdW-DF2": [0.08, 0.78, 4.5, 5.9, 6.9], "r²SCAN+rVV10": [0.08, 0.85, 3.8, 5.3, 6.4], "optB88-vdW": [0.07, 0.83, 3.9, 5.4, 6.5], "RPBE": [0.05, 0.82, 4.0, 5.5, 6.6], "bonds_at_the_saddle": "C–H 1.61 Å", "log10_prefactor": 12.8}, {"step": "CH3* + H* → CH4*", "times": "4", "rev-vdW-DF2": [0.36, 1.0, 3.0, 5.0, 6.3], "r²SCAN+rVV10": [0.49, 1.17, 1.3, 3.5, 5.1], "optB88-vdW": [0.31, 1.01, 3.0, 4.9, 6.3], "RPBE": [0.09, 0.86, 4.6, 6.2, 7.4], "bonds_at_the_saddle": "C–H 1.59 Å", "log10_prefactor": 13.8}, {"step": "CH4* → CH4(g)", "times": "4", "rev-vdW-DF2": [0.18, 0.18, 11.3, 11.5, 11.6], "r²SCAN+rVV10": [0.27, 0.27, 10.4, 10.7, 10.9], "optB88-vdW": [0.2, 0.2, 11.1, 11.3, 11.4], "RPBE": [-0.12, 0.0, 13.0, 13.1, 13.1], "log10_prefactor": 13.1}]}]}, "competing_reactions": {"fastest_steps_of_each_reactant_and_ligand": {"MoO2(acac)2*": [{"step": "MoO2(acac)2* → MoO2(CH3C(O)CHC(CH2)O)(acac)* + H*", "rev-vdW-DF2": [-1.27, 0.3, 10.7, 11.1, 11.4], "r²SCAN+rVV10": [-1.42, 0.31, 10.6, 11.0, 11.3], "optB88-vdW": [-1.08, 0.34, 10.3, 10.8, 11.1], "RPBE": [-0.53, 0.34, 10.4, 10.8, 11.1], "bonds_at_the_saddle": "C–H 1.55 Å", "log10_prefactor": 13.8}, {"step": "MoO2(acac)2* → MoO2(acac)* + acac*", "values": "as above"}, {"step": "MoO2(acac)2* → MoO(acac)2* + O*", "note": "Its top isn't a converged saddle, but is held where a learned potential's was.", "rev-vdW-DF2": [-0.91, 0.5, 7.4, 8.4, 9.2], "r²SCAN+rVV10": [-0.94, 0.49, 7.4, 8.4, 9.2], "optB88-vdW": [-0.79, 0.5, 7.4, 8.4, 9.1], "RPBE": [-0.48, 0.51, 7.2, 8.3, 9.0], "log10_prefactor": 12.8}, {"step": "MoO2(acac)2* → MoO2(acac)2(g)", "rev-vdW-DF2": [6.98, 6.98, -52.7, -39.5, -30.3], "r²SCAN+rVV10": [7.83, 7.83, -61.8, -47.0, -36.7], "optB88-vdW": [6.87, 6.87, -51.6, -38.6, -29.5], "RPBE": [3.45, 3.45, -15.1, -8.5, -3.9], "log10_prefactor": 21.8}], "H2*": [{"step": "H2* → H2(g)", "values": "as above"}, {"step": "H2* → 2 H*", "values": "as above"}, {"step": "H2* + O* → OH* + H*", "rev-vdW-DF2": [-0.28, 0.48, 7.8, 8.6, 9.2], "r²SCAN+rVV10": [-0.41, 0.49, 7.7, 8.5, 9.1], "optB88-vdW": [-0.3, 0.46, 8.1, 8.8, 9.4], "RPBE": [-0.5, 0.29, 9.8, 10.3, 10.6], "bonds_at_the_saddle": "H–H 0.98 Å, H–O 1.30 Å", "log10_prefactor": 12.8}], "acac*": [{"step": "acac* → CH3C(O)CHC(CH2)O* + H*", "values": "as above"}, {"step": "acac* + O* → CH3C(O)CHC(CH2)O* + OH*", "rev-vdW-DF2": [0.25, 0.78, 5.5, 6.7, 7.5], "r²SCAN+rVV10": [0.14, 0.81, 5.3, 6.5, 7.4], "optB88-vdW": [0.22, 0.84, 4.9, 6.2, 7.1], "RPBE": [0.14, 0.84, 4.9, 6.2, 7.1], "bonds_at_the_saddle": "C–H 1.47 Å, H–O 1.31 Å", "log10_prefactor": 13.6}]}, "the_precursor_alone": {"about": "One dose and purge of the precursor on the clean face at 400 °C, in rev-vdW-DF2's simulation.", "gases_given_off_less_taken_up_per_nm2": {"H2(g)": 18, "CO(g)": 15, "MoO2(acac)2(g)": -2.6}, "left_on_each_nm2": {"C2*": 5.2, "Mo*": 0.97, "O*": 0.32, "CC(C)O*": 0.28, "MoO2*": 0.051}, "one_of_its_routes": "MoO2(acac)2(g) → Mo(s) + 6 CO(g) + 7 H2(g) + 2 C2*", "steps": [{"step": "MoO2(acac)2(g) → MoO2(acac)2*", "values": "as above"}, {"step": "MoO2(acac)2* → MoO2(acac)* + acac*", "values": "as above"}, {"step": "MoO2(acac)* → MoO2* + acac*", "values": "as above"}, {"step": "acac* → CH3C(O)CHC(CH2)O* + H*", "times": "2", "values": "as above"}, {"step": "CH3C(O)CHC(CH2)O* → CH2C(O)CHC(CH2)O* + H*", "times": "2", "values": "as above"}, {"step": "CH2C(O)CHC(CH2)O* → CH2C(O)CHC(CH)O* + H*", "times": "2", "values": "as above"}, {"step": "CH2C(O)CHC(CH)O* → CH2C(O)CHC(C)O* + H*", "times": "2", "values": "as above"}, {"step": "CH2C(O)CHC(C)O* → CHC(O)CHC(C)O* + H*", "times": "2", "values": "as above"}, {"step": "CHC(O)CHC(C)O* → CC(O)CHC(C)O* + H*", "times": "2", "values": "as above"}, {"step": "CC(O)CHC(C)O* → CC(O)CHCO* + C*", "times": "2", "values": "as above"}, {"step": "CC(O)CHCO* → CHC(C)O* + CO*", "times": "2", "values": "as above"}, {"step": "CHC(C)O* → CC(C)O* + H*", "times": "2", "values": "as above"}, {"step": "MoO2* → MoO* + O*", "values": "as above"}, {"step": "MoO* → Mo(s) + O*, as at a kink, with no saddle by assumption", "values": "as above"}, {"step": "2 H* → H2*", "times": "7", "values": "as above"}, {"step": "H2* → H2(g)", "times": "7", "values": "as above"}, {"step": "CC(C)O* + O* → CC(O)CO*", "times": "2", "values": "as above"}, {"step": "CC(O)CO* → CCO* + CO*", "times": "2", "values": "as above"}, {"step": "CCO* → C2* + O*", "times": "2", "values": "as above"}, {"step": "C* + O* → CO*", "times": "2", "values": "as above"}, {"step": "CO* → CO(g)", "times": "6", "values": "as above"}]}, "by_thermodynamics": {"about": "Each reactant's most favourable overall reaction by itself or with the film, whatever its rate, among the calculated solids and this network's gases, by rev-vdW-DF2's free energy at 300 °C.", "MoO2(acac)2": {"reaction": "22 Mo(s) + MoO2(acac)2(g) → 10 Mo2C(s) + 3 MoO2(s) + 7 H2(g)", "electronic energy, and free energy at 200, 300 and 400 °C with each gas at 1 bar, in eV": {"rev-vdW-DF2": [-9.83, -14.19, -14.71, -15.26], "r²SCAN+rVV10": [-9.15, -13.51, -14.02, -14.58], "optB88-vdW": [-9.86, -14.22, -14.74, -15.29], "RPBE": [-4.79, -9.15, -9.66, -10.22]}, "agreement": "The functionals agree on the sign at 300 °C, where they differ by up to 5.08 eV, or 38% of its mean size."}, "H2": "none"}, "decomposition_in_the_gas": {"method": "Single points in Gaussian bases in our DFT code, on PBE0-D3(BJ) structures, for the single steps that a search with the learned potential OrbMol-v2 found likeliest. Saddles have transition-state theory's rates, and bonds that break without one a ceiling, from rejoining at every collision. The rates are for 10 Pa of the vapour in 100 Pa of N2, and are forward ones alone, so less is lost where the products rejoin. Surfaces, chains and routes of several steps aren't counted, and can be far faster. Against 5 measured rates of silanes' and aluminium alkyls' eliminations at high pressure, the rates were off by a mean factor of 18.1 in ωB97M-V, 19.8 in PBE0-D3(BJ) and 86.0 in r²SCAN-D4. As free-energy barriers, in ωB97M-V, 8 differences between them of over 0.2 eV (0.68 on average) were 29% off, and 100% had the right sign. So ωB97M-V missed our pass mark (tenfold, with differences under 50% off and 85% right in sign). No transition metal's rate was checked, nor the slowing at low pressure. These rates aren't in the simulation.", "MoO2(acac)2": {"fastest_at_400_°C": "MoO2(acac)2 → MoO2(CH3C(O)CHC(CH2)O) + Hacac", "log10 of the calculated channels' forward rate per second at 200, 300 and 400 °C": {"ωB97M-V": [-7.6, -4.1, -1.4], "PBE0-D3(BJ)": [-6.2, -2.9, -0.6], "r²SCAN-D4": [-5.9, -2.7, -0.4], "ωB97M(2)": [-8.1, -4.5, -2.0], "CCSD(T)": [-8.0, -4.4, -1.9]}}, "H2": {"fastest_at_400_°C": "H2 → 2 H", "log10 of a ceiling on the calculated channels' forward rate per second at 200, 300 and 400 °C": {"ωB97M-V": [-39.8, -31.6, -25.8], "PBE0-D3(BJ)": [-38.0, -30.1, -24.5], "r²SCAN-D4": [-39.4, -31.3, -25.6], "ωB97M(2)": [-39.8, -31.6, -25.8], "CCSD(T)": [-40.2, -31.9, -26.1]}}}}, "simulated_growth": {"about": "Simulated every 25 °C. Growth is the metal's atoms a nm² in the last cycle, and counts from 0.15. It's unlimited, as in chemical vapour deposition, if it's over 30 or if a dose of the precursor by itself still deposits over a quarter as much after 200 to 1,900 s of it, on the shared steps, which lack any traps or routes that this cycle's add. That deposit may then still be changing, by tenfold or more. What one reactant deposits otherwise is named at about that share, and etching is a net loss of the metal. Such rates assume an endless supply of gas. Self-limited growth needn't be saturated, since the cycle may clear the residues that stop a reactant by itself. A window is where growth is self-limited, the metal's share of the deposit is within 9 at.% of the film's, the precursor doesn't go on depositing with its residues, and no foreign solid is named. One is named only if it's favoured at the end of every dose (in unlimited growth, of the precursor's), among the elements and the incomplete set of compounds, nearly all binary, that were calculated. The face also has to hold over one atom a nm² of each of its foreign elements, even if only in whole ligands, so a solid may be favoured within a window too. Of several, the one that gains most for each of its atoms is named, though another may be more stable. All four functionals put every checked deposition from a halide, a carbonyl or RuO4 too far uphill, by about half of its enthalpy's mean size, so a lack of growth, or etching, may be false even where they agree.", "doubt": "As the precursor lands, a ligand already lets go of much of its hold on the metal, so its binding includes that, and its first barriers aren't those of the whole molecule. Whether a search finds such a form is partly chance, and can make similar precursors' binding differ by over 2 eV. The precursor's carbon has no sink in the model's main runs, so any that stays shuts the face, and limits the growth by assumption. A lack of deposition by the precursor alone, or a window's upper end, is therefore no sign that it's stable. In the other limit, if its carbon can also become graphite with no barrier, which may be too easy, the precursor alone first goes on depositing at 475 °C in rev-vdW-DF2. Only bare C atoms and chains become graphite, so any other fragments can jam the face, and delay that by over 100 K.", "rev-vdW-DF2": {"outcomes": {"50 to 250 °C": "no growth of Mo, with solid C favoured", "275 to 300 °C": "no growth of Mo, with solid MoC favoured", "325 to 375 °C": "no growth of Mo, with solid C favoured", "400 to 650 °C": "no growth of Mo, with solid MoC favoured"}, "°C": [100, 150, 200, 250, 300, 350, 400], "Mo in a cycle": [0, 0, 0, 0.012, 0, 0, 0], "Mo from the precursor alone, with no sink for its carbon": [0, 0, 0, 0, 0.014, 0, 0], "Mo from the precursor alone, if its residues can form solids, and its carbon graphite, with no barrier": [0.02, 0, 0, 0.011, 0, 0, 0], "still_changing_in_the_last_cycle": "300 °C", "C left in broken ligands by its first dose": [14, 12, 11, 8.5, 7.8, 8.1, 11], "at_400_°C_where_the_cycles_give_no_growth": {"left_on_each_nm2": {"C2*": 5.0, "Mo*": 0.97, "CC(C)O*": 0.63}, "most_limiting_step": "The face is still slowly filling with O, of which the doses remove less than they bring."}}, "r²SCAN+rVV10": {"outcomes": {"50 to 75 °C": "no growth of Mo, with solid MoC favoured", "100 to 175 °C": "no growth of Mo, with solid C favoured", "200 to 225 °C": "no growth of Mo, with solid MoC favoured", "250 to 275 °C": "no growth of Mo, with solid C favoured", "300 to 650 °C": "no growth of Mo, with solid MoC favoured"}, "°C": [100, 150, 200, 250, 300, 350, 400], "Mo in a cycle": [0, 0, 0, 0, 0.015, 0, 0], "Mo from the precursor alone, with no sink for its carbon": [0, 0, 0, -0.0057, 0.011, 0, 0], "Mo from the precursor alone, if its residues can form solids, and its carbon graphite, with no barrier": [0, 0.017, 0, 0, 0.025, 0, 0], "still_changing_in_the_last_cycle": "325 °C", "C left in broken ligands by its first dose": [9.1, 14, 13, 11, 8.8, 8.2, 8.8], "at_400_°C_where_the_cycles_give_no_growth": {"left_on_each_nm2": {"C2*": 4.7, "CC(C)O*": 0.88, "Mo*": 0.56}, "most_limiting_step": "None was confirmed. Making CC(C)O* + O* → CC(O)CO* ten times faster both ways raises the growth a few cycles later from 0.0017 to 0.0027, the most of 1 tried that pile up no residue, but that gain fades. Over the last 20 of 200 more cycles the mean growth is 0.0022 with that haste, and 0.002 without. No other step was followed so long."}}, "optB88-vdW": {"outcomes": {"50 to 250 °C": "no growth of Mo, with solid C favoured", "275 to 325 °C": "no growth of Mo, with solid MoC favoured", "350 to 450 °C": "no growth of Mo, with solid C favoured", "475 to 650 °C": "no growth of Mo, with solid MoC favoured"}, "°C": [100, 150, 200, 250, 300, 350, 400], "Mo in a cycle": [0, 0, 0, 0.014, 0, 0, 0], "Mo from the precursor alone, with no sink for its carbon": [0.011, 0, 0, 0.012, 0, 0, 0], "Mo from the precursor alone, if its residues can form solids, and its carbon graphite, with no barrier": [0.022, 0.015, 0, 0.081, 0.63, 2.9, 1.7], "still_changing_in_the_last_cycle": "275 °C", "C left in broken ligands by its first dose": [14, 13, 11, 8.2, 7.8, 9.1, 12], "at_400_°C_where_the_cycles_give_no_growth": {"left_on_each_nm2": {"C2*": 3.4, "CC(C)O*": 1.9, "Mo*": 1.2}, "most_limiting_step": "The face is still slowly filling with O, of which the doses remove less than they bring."}}, "RPBE": {"outcomes": {"50 to 175 °C": "no growth of Mo, with solid C favoured", "200 to 650 °C": "no growth of Mo, with solid Mo2C favoured"}, "°C": [100, 150, 200, 250, 300, 350, 400], "Mo in a cycle": [0, 0, 0, 0.0053, 0.0093, 0, 0], "Mo from the precursor alone, with no sink for its carbon": [0, 0, 0, 0, 0.023, 0, 0], "Mo from the precursor alone, if its residues can form solids, and its carbon graphite, with no barrier": [0, 0, 0, 0, 0.021, 0.55, 1.6], "still_changing_in_the_last_cycle": "300 °C", "C left in broken ligands by its first dose": [7.0, 6.8, 7.6, 6.9, 6.7, 6.5, 7.3], "at_400_°C_where_the_cycles_give_no_growth": {"left_on_each_nm2": {"C2*": 5.8, "Mo*": 1.9, "CC(C)O*": 0.054}, "most_limiting_step": "CH3* + H* → CH4*, in the dose and purge of H2. Its barrier on the bare face is 0.86 eV. Made ten times faster both ways, it raises the growth a few cycles later from 0.00026 to 0.0004, the most of 31 tried that pile up no residue. Over the last 20 of 200 more cycles the mean growth is 0.00047 with that haste, and 0.00026 without."}}, "rev-vdW-DF2, if every adsorbate crowds every other": {"50 °C": "no growth of Mo, with solid MoC favoured", "75 to 250 °C": "no growth of Mo, with solid C favoured", "275 to 350 °C": "no growth of Mo, with solid MoC favoured", "375 to 425 °C": "no growth of Mo, with solid C favoured", "450 to 650 °C": "no growth of Mo, with solid MoC favoured"}}, "one_simulated_cycle": {"about": "Cycle 100 of rev-vdW-DF2's simulation at 400 °C, on each nm². Only the largest amounts are given.", "doses": [{"dose": "MoO2(acac)2", "gases_given_off_less_taken_up": {"H2(g)": 0.0096, "CO(g)": 0.0059}, "left_after_its_purge": {"C2*": 5.0, "Mo*": 0.97, "CC(C)O*": 0.63}}, {"dose": "H2", "gases_given_off_less_taken_up": {"H2(g)": -0.0081}, "left_after_its_purge": {"C2*": 5.0, "Mo*": 0.97, "CC(C)O*": 0.63}}]}, "simulated_window_up_to_400_°C": {"rev-vdW-DF2": "none", "r²SCAN+rVV10": "none", "optB88-vdW": "none", "RPBE": "none", "agreement": "No functional has one.", "rev-vdW-DF2, if every adsorbate crowds every other": "none", "rev-vdW-DF2, if the steps whose tops weren't found have no barrier": "none"}}